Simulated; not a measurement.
{"formula": "ScU3O10", "space_group": "P-1", "property": "effective masses", "method": {"name": "r²SCAN+U without spin–orbit coupling or phonons, as the bare bands' conductivity masses, averaged over each edge's carriers at 300 K", "program": "The DFT code and BoltzTraP2 26.3.1", "known_error": "Our tests don't cover masses that fail their checks, or that are from a gap under 0.1 eV."}, "notes": ["Values are capped at 50 mₑ. A heavier mass is only rough, and the interpolation's noise can make it far too light.", "These masses can depend strongly on the U, and with the same U two codes differed by a quarter in one of our tests. Real carriers in such a crystal may hop as small polarons, which are left out.", "In reality an actinide's 5f bands are much changed by spin–orbit coupling and by correlation, which are left out, so the figures for any edge that is made of them are only a rough guide.", "The remaining notes are on the crystal's structure and ground state.", "The ground state's moments on uranium are the spins alone, without the orbital moments that spin–orbit coupling brings. The real moments on uranium, and their order, may be quite different, or they may vanish.", "In our tests on UO₂, CeO₂ and CeF₃, the gap in r²SCAN+U was about 1 to 3 eV too narrow (against the measured gaps in Chen and Kaltsoyannis, J. Phys. Chem. C 126, 11426, 2022; Lukens et al., Chemical Science, 2023; and Itoh et al., Journal of Luminescence, 2009).", "With spin–orbit coupling a gap in r²SCAN+U is usually too narrow, so it needn't be nearer the real one than the gap without.", "r²SCAN+U can choose the wrong magnetic order, or give one to a crystal that really has none."], "caution": "Some of these results are doubtful; see the notes after them.", "values": {"electron_mass_mₑ": null, "hole_mass_mₑ": null}, "structure": {"cell": {"a": 5.56, "b": 5.631, "c": 7.682, "alpha": 70.46, "beta": 70.75, "gamma": 72.84}, "sites": [["Sc", "1a", 0, 0, 0], ["U", "1b", 0, 0, 0.5], ["U", "2i", 0.4688, 0.5471, 0.2339], ["O", "2i", 0.1064, 0.8988, 0.2484], ["O", "2i", 0.2325, 0.327, 0.3494], ["O", "2i", 0.2942, 0.2373, 0.868], ["O", "2i", 0.3056, 0.6867, 0.9599], ["O", "2i", 0.3228, 0.7057, 0.5372]], "relaxed_in": "r²SCAN+U (U = 1 eV on uranium)", "starting_structure": "a guess, made by putting other elements into another crystal's structure, and relaxing or resizing it with learned potentials"}, "ground_state": {"method": "r²SCAN+U", "program": "dft", "energy_above_hull_meV_per_atom": 0, "magnetic_order": "antiferromagnetic", "kind_of_order_is_decided_in_this_method": false}, "notes_on_the_results": {"notes": ["Carrier masses, by BoltzTraP2 on the DFT code's bands in r²SCAN+U without spin–orbit coupling, whose gap is 1.33 eV. They are averaged over the carriers in all of a band edge's valleys at 300 K, with one relaxation time. The figures in these notes are only a guide, and aren't given as values.", "Electrons: 25.9 mₑ along c, 67 at 26° from the normal to the ac plane and 200 at 32° from a, with a harmonic mean of 51. Their density-of-states mass, with all bands and valleys, is 27.1 mₑ. At the edge's own wavevector, the next band of its spin lies 0.02 eV higher. Among the states within 0.1 eV of the edge, that vertical distance falls to zero.", "Holes: 940 mₑ at 2° from b, 6600 at 14° from the normal to the bc plane and 16000 at 25° from c, with a harmonic mean of 2300. Their density-of-states mass, with all bands and valleys, is 29.3 mₑ. At the edge's own wavevector, the next band of its spin lies 1.22 eV lower. Among the states within 0.1 eV of the edge, that vertical distance falls to about 1.19 eV.", "The magnetic cell is twice as large as the crystal's primitive cell. That folds the bands, so the next band can be the same one, brought from another wavevector.", "These masses aren't settled, since they fail our usual checks: the electrons' interpolated slopes are too far from the calculated ones.", "The remaining notes are on the crystal's structure and ground state.", "The magnetic order is undecided, since the lowest states are too close to rank with confidence."]}, "run_times": {"this_property": ["r²SCAN+U single point with band energies, 4 runs (28 atoms, 96 k-points, spin-polarised): from 2.9 min (bands at 71 k-points) to 6.7 min (bands at 320 k-points) on 16 vCPUs, summing to 19 min.", "BoltzTraP2, band interpolation and Boltzmann transport (28 atoms, 26 bands, 112 irreducible k-points): 6 s on 4 vCPUs (AMD EPYC).", "Together these used 5.2 vCPU-hours."]}}